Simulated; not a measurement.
{"formula": "MnZrF6·5H2O", "space_group": "C2", "property": "electric field gradients and quadrupole couplings", "method": {"name": "r²SCAN+U+rVV10 (U = 1.7 eV on Mn)", "program": "dft", "known_error": "In our tests on 74 crystals, none a known magnet or with a U, 83 quadrupole couplings lay typically 10% from the measured ones, but small ones can be far off, and in four salts with nearly degenerate d orbitals Fe's Mössbauer splittings were mostly 1.6 to 3 times too large."}, "notes": ["The gradients are for atoms at rest. Vzz is the tensor's principal value of largest size. A coupling is the size of eQVzz/h, for the isotope's tabulated quadrupole moment Q (Stone, IAEA, INDC(NDS)-0833, 2021). A site's number counts its element's sites in the structure's order.", "The gradients are those of the magnetic state, whose order, uneven filling of the orbitals or slight distortion can give a site a gradient or an asymmetry that the structure's symmetry forbids. Where it makes a site's atoms differ, the largest is given. An NQR line leaves out the hyperfine field of that order, which would split it.", "Our tests had no ²H. Where water or a CH₃, NH₃ or NH₄ group turns, a measured coupling is an average, and can be far smaller.", "The remaining notes are on the crystal's structure and ground state.", "In our tests on five chlorides and bromides, the gap in r²SCAN with a U was up to 1.5 eV too narrow. We have tested no fluoride, whose gap may be several eV too narrow.", "r²SCAN+U+rVV10 can choose the wrong magnetic order, or give one to a crystal that really has none."], "caution": "Some of these results are doubtful; see the notes after them.", "structure": {"cell": {"a": 15.563, "b": 7.482, "c": 8.67, "beta": 122.87}, "sites": [["Mn", "4c", 0.2284, 0.0005, 0.771], ["Zr", "2a", 0, 0.2499, 0], ["Zr", "2a", 0, 0.7515, 0], ["O", "4c", 0.1226, 0.488, 0.503], ["O", "4c", 0.1286, 0.7693, 0.7163], ["O", "4c", 0.128, 0.2261, 0.7118], ["O", "4c", 0.2061, 0.9988, 0.5087], ["O", "4c", 0.2449, 0.5004, 0.9465], ["H", "4c", 0.0659, 0.2133, 0.7157], ["H", "4c", 0.0675, 0.7906, 0.7211], ["H", "4c", 0.076, 0.4896, 0.3689], ["H", "4c", 0.1145, 0.3109, 0.6128], ["H", "4c", 0.1143, 0.6031, 0.5467], ["H", "4c", 0.1407, 0.9762, 0.3959], ["H", "4c", 0.1694, 0.6789, 0.812], ["H", "4c", 0.1943, 0.0018, 0.0613], ["H", "4c", 0.2064, 0.3931, 0.8783], ["H", "4c", 0.239, 0.4908, 0.515], ["F", "4c", 0.0097, 0.5014, 0.1435], ["F", "4c", 0.0203, 0.1839, 0.2437], ["F", "4c", 0.0248, 0.8187, 0.2484], ["F", "4c", 0.0897, 1.0003, 0.0683], ["F", "4c", 0.1501, 0.6866, 0.1136], ["F", "4c", 0.1503, 0.315, 0.1129]], "relaxed_in": "r²SCAN+U+rVV10 (U = 1.7 eV on Mn)", "starting_structure": "a calculated one from the Materials Project"}, "values": {"sites": {"Mn": {"Vzz_1e21_V_per_m2": 1.55, "asymmetry": 0.61, "Vzz_axis": "at 52° to its shortest bond (to F)", "isotope": "55Mn", "quadrupole_coupling_size_MHz": 12.4, "highest_NQR_line_MHz": 3.49}, "Zr1": {"Vzz_1e21_V_per_m2": 7.01, "asymmetry": 0.73, "isotope": "91Zr", "quadrupole_coupling_size_MHz": 29.8, "highest_NQR_line_MHz": 8.26}, "Zr2": {"Vzz_1e21_V_per_m2": 5.98, "asymmetry": 0.48, "isotope": "91Zr", "quadrupole_coupling_size_MHz": 25.4, "highest_NQR_line_MHz": 7.33}, "O1": {"Vzz_1e21_V_per_m2": -11.9, "asymmetry": 0.88, "isotope": "17O", "quadrupole_coupling_size_MHz": 7.37, "highest_NQR_line_MHz": 1.99}, "O2": {"Vzz_1e21_V_per_m2": -11.4, "asymmetry": 0.86, "isotope": "17O", "quadrupole_coupling_size_MHz": 7.05, "highest_NQR_line_MHz": 1.91}, "O3": {"Vzz_1e21_V_per_m2": -11.3, "asymmetry": 0.82, "isotope": "17O", "quadrupole_coupling_size_MHz": 6.98, "highest_NQR_line_MHz": 1.9}, "O4": {"Vzz_1e21_V_per_m2": -15.0, "asymmetry": 0.63, "isotope": "17O", "quadrupole_coupling_size_MHz": 9.28, "highest_NQR_line_MHz": 2.61}, "O5": {"Vzz_1e21_V_per_m2": -11.6, "asymmetry": 0.86, "isotope": "17O", "quadrupole_coupling_size_MHz": 7.2, "highest_NQR_line_MHz": 1.95}, "H1": {"Vzz_1e21_V_per_m2": 3.03, "asymmetry": 0.12, "isotope": "2H", "quadrupole_coupling_size_MHz": 0.21, "highest_NQR_line_MHz": 0.163}, "H2": {"Vzz_1e21_V_per_m2": 3.13, "asymmetry": 0.11, "isotope": "2H", "quadrupole_coupling_size_MHz": 0.216, "highest_NQR_line_MHz": 0.168}, "H3": {"Vzz_1e21_V_per_m2": 3.39, "asymmetry": 0.1, "isotope": "2H", "quadrupole_coupling_size_MHz": 0.234, "highest_NQR_line_MHz": 0.182}, "H4": {"Vzz_1e21_V_per_m2": 2.89, "asymmetry": 0.11, "isotope": "2H", "quadrupole_coupling_size_MHz": 0.2, "highest_NQR_line_MHz": 0.156}, "H5": {"Vzz_1e21_V_per_m2": 3.57, "asymmetry": 0.11, "isotope": "2H", "quadrupole_coupling_size_MHz": 0.247, "highest_NQR_line_MHz": 0.192}, "H6": {"Vzz_1e21_V_per_m2": 3.9, "asymmetry": 0.14, "isotope": "2H", "quadrupole_coupling_size_MHz": 0.269, "highest_NQR_line_MHz": 0.212}, "H7": {"Vzz_1e21_V_per_m2": 3.09, "asymmetry": 0.1, "isotope": "2H", "quadrupole_coupling_size_MHz": 0.213, "highest_NQR_line_MHz": 0.165}, "H8": {"Vzz_1e21_V_per_m2": 3.25, "asymmetry": 0.11, "isotope": "2H", "quadrupole_coupling_size_MHz": 0.224, "highest_NQR_line_MHz": 0.174}, "H9": {"Vzz_1e21_V_per_m2": 3.28, "asymmetry": 0.09, "isotope": "2H", "quadrupole_coupling_size_MHz": 0.227, "highest_NQR_line_MHz": 0.175}, "H10": {"Vzz_1e21_V_per_m2": 3.32, "asymmetry": 0.16, "isotope": "2H", "quadrupole_coupling_size_MHz": 0.229, "highest_NQR_line_MHz": 0.181}, "F1": {"Vzz_1e21_V_per_m2": 4.91, "asymmetry": 0.96}, "F2": {"Vzz_1e21_V_per_m2": 5.34, "asymmetry": 0.94}, "F3": {"Vzz_1e21_V_per_m2": -5.55, "asymmetry": 0.7}, "F4": {"Vzz_1e21_V_per_m2": -5.17, "asymmetry": 0.82}, "F5": {"Vzz_1e21_V_per_m2": 6.78, "asymmetry": 0.41}, "F6": {"Vzz_1e21_V_per_m2": 6.89, "asymmetry": 0.38}}}, "ground_state": {"method": "r²SCAN+U+rVV10", "program": "dft", "energy_above_hull_meV_per_atom": 0, "magnetic_order": "antiferromagnetic"}, "notes_on_the_results": {"notes": ["By Löwdin's projections, Mn's d orbitals hold 5.18 electrons, and dxy + dx²−y² − (dxz + dyz)/2 − dz² is +0.01, with z along the axis of Vzz. These counts move charge from anions to cations, so they compare only between sites with like neighbours, and to about 0.03 electron. A positive imbalance makes Vzz more positive, but uneven p orbitals, which aren't counted, often outweigh it.", "Where the asymmetry is near 1, Vzz's sign and axis say little."]}, "run_times": {"this_property": ["r²SCAN+U+rVV10 single point with electric field gradients (46 atoms, 120 k-points, spin-polarised): 2.4 min on 16 vCPUs (AMD EPYC).", "r²SCAN+U+rVV10 single point (46 atoms, 120 k-points, spin-polarised): 2.8 min on 16 vCPUs (AMD EPYC).", "Together these used 82 vCPU-minutes."]}}